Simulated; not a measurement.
{"formula": "BiNbO4", "space_group": "I4_1/a", "property": "Seebeck coefficient against doping and temperature", "of": {"carriers": "holes"}, "method": {"name": "Boltzmann equation at a constant relaxation time, on r²SCAN's bands with spin–orbit coupling", "program": "The DFT code and BoltzTraP2 26.3.1", "known_error": "In our only tests with gaps over 1 eV in r²SCAN, on three oxides and TiCoSb, whose gaps reach 2.2 eV, it fell short of all 14 measured coefficients, typically by a third."}, "notes": ["BoltzTraP2 interpolated the bands from 291 k-points that symmetry leaves distinct, and misses further points near the edges by about 2 meV.", "Each mass is that of one parabolic band with as many holes and the same conductivity or Seebeck coefficient.", "The values without an axis are for grains of all orientations side by side.", "While one sign of carrier conducts, the coefficient depends on how the relaxation time changes with energy, and not on its length. The second set of values has scattering in proportion to the density of states, which in doped crystals missed measurements by more, nearly always falling short, and sometimes had the wrong sign.", "Doping only moves the Fermi level in the static crystal's bands, which is crude at 10²¹ per cm³. Phonon drag and polarons are left out, and whether the crystal can be so doped or so heated isn't calculated.", "The remaining notes are on the crystal's structure and ground state.", "With spin–orbit coupling a gap in r²SCAN is usually too narrow, so it needn't be nearer the real one than the gap without."], "caution": "Some of these results are doubtful; see the notes after them.", "structure": {"origin_choice": 2, "cell": {"a": 5.322, "c": 11.342}, "sites": [["Bi", "4a", 0, 0.25, 0.125], ["Nb", "4b", 0, 0.25, 0.625], ["O", "16f", 0.1703, 0.0058, 0.7129]], "relaxed_in": "r²SCAN", "starting_structure": "a calculated one from the Open Quantum Materials Database"}, "values": {"net_doping_per_cm3": [1e+18, 1e+19, 1e+20, 1e+21], "seebeck_coefficient_microvolt_per_K": {"300 K": [673, 474, 278, 98], "600 K": [744, 546, 348, 156], "900 K": [783, 584, 386, 191]}, "seebeck_coefficient_with_scattering_by_density_of_states_microvolt_per_K": {"300 K": [642, 445, 253, 96], "600 K": [728, 530, 333, 144], "900 K": [768, 569, 371, 176]}, "seebeck_coefficient_by_axis_microvolt_per_K": {"a": {"300 K": [674, 476, 279, 99], "600 K": [746, 547, 349, 158], "900 K": [784, 586, 388, 192]}, "c": {"300 K": [657, 459, 262, 77], "600 K": [721, 522, 324, 133], "900 K": [760, 562, 364, 171]}}, "conductivity_over_relaxation_time_1e18_per_ohm_m_s": {"300 K": [0.018, 0.18, 1.8, 16], "600 K": [0.017, 0.17, 1.7, 16], "900 K": [0.016, 0.16, 1.6, 16]}, "conductivity_over_relaxation_time_by_axis_1e18_per_ohm_m_s": {"a": {"300 K": [0.026, 0.26, 2.5, 23], "600 K": [0.024, 0.24, 2.4, 23], "900 K": [0.023, 0.23, 2.3, 22]}, "c": {"300 K": [0.0037, 0.037, 0.36, 2.8], "600 K": [0.0029, 0.029, 0.29, 2.5], "900 K": [0.0025, 0.025, 0.25, 2.2]}}, "fermi_level_below_the_valence_band_top_eV": {"300 K": [-0.14, -0.08, -0.02, 0.07], "600 K": [-0.33, -0.21, -0.09, 0.06], "900 K": [-0.54, -0.36, -0.18, 0.03]}, "conductivity_mass_in_electron_masses": {"300 K": [1.5, 1.5, 1.6, 1.7], "600 K": [1.7, 1.7, 1.7, 1.8], "900 K": [1.8, 1.8, 1.8, 1.8]}, "seebeck_mass_in_electron_masses": {"300 K": [4.0, 4.0, 4.0, 3.5], "600 K": [3.5, 3.5, 3.5, 3.2], "900 K": [3.1, 3.1, 3.1, 3.0]}, "highest_power_factor_over_relaxation_time_1e10_W_per_m_K2_s": {"300 K": 19, "600 K": 39, "900 K": 57}, "doping_at_that_power_factor_per_cm3": {"300 K": 4e+20, "600 K": 9e+20, "900 K": 1e+21}, "seebeck_coefficient_at_that_power_factor_microvolt_per_K": {"300 K": 168, "600 K": 162, "900 K": 191}, "gap_of_these_bands_eV": 2.96}, "ground_state": {"method": "r²SCAN", "program": "dft", "energy_above_hull_meV_per_atom": 25, "magnetic_order": "none"}, "notes_on_the_results": {"notes": ["The bands have a gap of 2.96 eV, against a gap of 3.24 eV without spin–orbit coupling.", "Within 0.3 eV of their top, the valence bands have maxima at a point near k = (0.43, 0.39, 0.01) (4 valleys). Here k is in the reciprocal axes of the conventional cell. Valleys with a barrier of under 15 meV between them count as one.", "The highest power factor is sought among the dopings of 10¹⁷ to 10²¹ per cm³ that give the coefficient the carriers' own sign, and leave the Fermi level within 0.5 eV of the gap. At 900 K it is still rising at one of those limits.", "The remaining notes are on the crystal's structure and ground state.", "The crystal lies 25 meV per atom above another structure of this formula, a measured one (COD 1532718) in space group Pnna.", "Without spin–orbit coupling, a wide gap in r²SCAN of an oxide of Bi is typically within about 10% of the measured edge of absorption."]}, "run_times": {"this_property": ["r²SCAN+SOC single point with band energies, 3 runs (12 atoms, 75 k-points): from 10 s (bands at 83 k-points) to 61 s (bands at 209 k-points) on 16 vCPUs, summing to 85 s.", "BoltzTraP2, band interpolation and Boltzmann transport (12 atoms, 8 bands, 291 irreducible k-points): 6 s on 4 vCPUs (Intel Xeon).", "BoltzTraP2, band interpolation and search for valleys (12 atoms, 8 bands, 291 irreducible k-points): 3 s on 4 vCPUs (Intel Xeon).", "Together these used 23 vCPU-minutes."]}}